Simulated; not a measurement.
{"formula": "K7SrLu2B15O30", "space_group": "R32", "property": "refractive index and optical absorption", "method": {"name": "r²SCAN by independent particles, moved to HSE06's gap, without excitons, local fields, phonons or spin–orbit coupling", "program": "dft", "known_error": "In our tests on 54 crystals with direct gaps over 1.2 eV, it missed the refractive index measured below the gap by 3% on average, while Abbe numbers were about a quarter too high, and absorption near the edge was often only half the measured."}, "notes": ["r²SCAN puts lutetium's filled 4f level too high, so it may form the valence top here or mix into it, where a real crystal's doesn't.", "The onsets share the error of HSE06's gap. In our tests on 19 crystals other than halides to which it gave over 6 eV, HSE06 missed the measured gap, mostly an edge of absorption, by 0.65 eV on average, and was usually too narrow.", "The remaining notes are on the crystal's structure and ground state.", "The gap in r²SCAN is typically 20 to 30% too narrow, by our tests."], "structure": {"cell": {"a": 13.036, "c": 15.299}, "sites": [["K", "3a", 0, 0, 0], ["K", "9d", 0.5119, 0, 0], ["K", "9e", 0.537, 0, 0.5], ["Sr", "3b", 0, 0, 0.5], ["Lu", "6c", 0, 0, 0.2747], ["B", "9d", 0.2516, 0, 0], ["B", "18f", 0.0799, 0.5324, 0.2816], ["B", "18f", 0.0978, 0.2266, 0.1343], ["O", "18f", 0.0031, 0.1871, 0.0781], ["O", "18f", 0.0064, 0.5298, 0.2134], ["O", "18f", 0.0361, 0.4388, 0.3392], ["O", "18f", 0.042, 0.8983, 0.6229], ["O", "18f", 0.0608, 0.8987, 0.2007]], "relaxed_in": "r²SCAN", "starting_structure": "a measured one from the Crystallography Open Database"}, "values": {"refractive_index_at_long_wavelengths": 1.54, "electronic_permittivity": 2.38, "refractive_index_at_589_nm": 1.55, "refractive_index_at_589_nm_by_polarisation": {"across c": 1.55, "along c": 1.56}, "birefringence_at_long_wavelengths": 0.004, "birefringence_at_589_nm": 0.005, "abbe_number": 73, "onset_of_direct_absorption_at_1_per_μm_eV": 6.97, "onset_above_band_gap_eV": 0.77, "onset_of_direct_absorption_at_10_per_μm_eV": 8.02, "direct_absorption_at_589_nm_per_μm": 0, "efficiency_of_an_ideal_solar_cell_0.5_μm_thick_by_direct_absorption_percent": 0.0}, "ground_state": {"method": "r²SCAN", "program": "dft", "energy_above_hull_meV_per_atom": 0, "magnetic_order": "none"}, "notes_on_the_results": {"notes": ["Every transition is moved up by 1.29 eV, which makes the least direct gap 6.22 eV, as in HSE06. That is also its band gap, to within 0.02 eV.", "The transition across r²SCAN's least direct gap, at Γ, is weak: its Kane energy 2|p|²/m is 0.09 eV, as a mean over polarisations (0.13 across c and 0.00 along c). That is summed over the 2 transitions within about 0.03 eV of the lowest. The first transition at that point whose mean Kane energy is 1 eV or more lies 2.38 eV higher.", "Direct absorption that is under 1 per μm, but can still matter in a thick piece, begins at the least direct gap of 6.22 eV.", "Some polarisation reaches 1 per μm at 6.87 eV, and at 7.06 eV all of them do, a spread of 0.19 eV. By axis, it is first reached at 7.06 eV across c and 6.87 eV along c.", "Up to 13 eV, the mean ε₂, smoothed by 0.1 eV, has a peak of 2.2 at 11.5 eV."]}, "run_times": {"this_property": ["HSE06 single point with band energies (55 atoms, 2×2×2 k-mesh, bands at 1 k-point): 32 s on 16 vCPUs (AMD EPYC).", "r²SCAN single point with independent-particle optics (55 atoms, 3×3×3 k-mesh, 350 bands, k·p interpolation between the k-points): 54 s on 16 vCPUs (AMD EPYC).", "r²SCAN single point with independent-particle optics (55 atoms, 3×3×3 k-mesh, 1 k-point for the optics, 117 empty bands): 36 s on 16 vCPUs (AMD EPYC).", "Together these used 33 vCPU-minutes."]}}